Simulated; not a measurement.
{"formula": "BaCaSi", "space_group": "Pnma", "property": "large polarons", "method": {"name": "r²SCAN, by Fröhlich's model and Feynman's solution of it, from the band masses, the Born charges and the vibrations at Γ", "program": "dft", "known_error": "In our tests on six simple semiconductors and halides, the electrons' coupling lay within 20% of the value that follows from measurements in five (listed by Devreese, arXiv:cond-mat/0004497) and was half of it in CuCl (whose measured phonon we took from memory), and holes, edges of d or f bands and compounds of Pb, Bi or Po weren't tested."}, "notes": ["Masses are in electron masses, at the polar phonons' energy from each band edge, and α is the Fröhlich coupling. The model leaves out short-range forces, which can trap a carrier whatever its α."], "caution": "Some of these results are doubtful; see the notes after them.", "values": {"electron_frohlich_coupling": 0.503, "electron_polaron_binding_meV": 13, "electron_polaron_mass_m_e": 0.34, "hole_frohlich_coupling": 0.904, "hole_polaron_binding_meV": 23, "hole_polaron_mass_m_e": 1.1, "mean_longitudinal_polar_phonon_meV": 25}, "structure": {"cell": {"a": 8.571, "b": 5.077, "c": 9.121}, "sites": [["Ba", "4c", 0.0272, 0.25, 0.1768], ["Ca", "4c", 0.1418, 0.25, 0.5755], ["Si", "4c", 0.2825, 0.25, 0.893]], "relaxed_in": "r²SCAN", "starting_structure": "a calculated one from the Materials Project"}, "ground_state": {"method": "r²SCAN", "program": "dft", "energy_above_hull_meV_per_atom": 0, "magnetic_order": "none"}, "notes_on_the_results": {"notes": ["ε∞ is 14.07 and ε₀ is 30.0, and 1/ε∞ − 1/ε₀, as a mean over directions, is 0.0376. The longitudinal polar modes that screen most lie between 14 and 31 meV.", "Electrons, at Γ: the conductivity mass is 0.31, and α uses ⟨√m⟩² = 0.32. Summed over the polar modes, α is 0.50, and with a mean phonon of 25 meV the length √(ħ/2mω) is 21.5 Å. The polaron is bound by 12.9 meV, and its mass is 0.34.", "Holes, at Γ: the conductivity mass is 0.86, and α uses ⟨√m⟩² = 1.1. Summed over the polar modes, α is 0.90, and with a mean phonon of 26 meV the length √(ħ/2mω) is 11.9 Å. The polaron is bound by 23.4 meV, and its mass is 1.1. With the band's anisotropy, the coupling adds to the polaron's mass, to first order, as α = 1.20 would in a round band. By direction and band, the masses run from about 0.36 to 2.8 or more, so one mass stands for them only roughly.", "Each band within 0.12 eV of an edge is calculated out to 0.4 Å⁻¹ from it, and interpolated smoothly between the calculated directions. The conductivity mass is from the carriers' mean squared speed in those bands, by Boltzmann's weights. Their kT is set to two fifths of the phonons' energy, so that a parabolic band's current would be carried at that energy.", "For the coupling and the range of masses, a band is taken as a parabola in each direction, which understates α and the polaron's mass where it flattens further out. Where it doesn't reach the phonons' energy, the parabola is fitted where it comes nearest to that, and is rough. In the coupling, a split-off band counts by its Boltzmann factor at 300 K, or is left out if it's over 0.04 eV away and flat in some direction. A polaron's mass is the conductivity mass times the factor that Feynman's whole solution gives for the ellipsoid that best fits its band.", "With so narrow a calculated gap, ε∞ and a light band's mass can be far off, and the polarons' values with them.", "The remaining notes are on the crystal's structure and ground state.", "In r²SCAN, a gap as narrow as this crystal's is often half the real one, or less."]}, "run_times": {"this_property": ["r²SCAN DFPT Γ-point phonons, permittivity and Born charges with their ground state (12 atoms, 90 k-points, further k-points of its own for the field's response): 98 s on 16 vCPUs (AMD EPYC).", "r²SCAN single point with band energies (12 atoms, 60 k-points, bands at 56 k-points): 7 s on 16 vCPUs (AMD EPYC).", "Together these used 28 vCPU-minutes."]}}